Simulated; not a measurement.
{"formula": "Al7BN8", "space_group": "Cm", "property": "point defect", "of": {"defect": "Eu on Al's site", "site": ["Al", "4b", 0.3422, 0.2446, 0.1726]}, "method": {"name": "r²SCAN supercell at one k-point, searched from several starting structures in PBEsol, relaxed in VASP, given its energies by single points in our DFT code, corrected for its size, and set against HSE06's band edges, with VASP's changes of energy in a larger supercell of 240 atoms", "program": "VASP 6.6.1 for the supercells' structures, with our DFT code for their energies, our DFT code for the band edges and the permittivity, and pydefect 0.10.1 for the correction", "known_error": "Levels of a 4f shell weren't checked against measurement, but in r²SCAN Eu's lay 1.1 and 2.9 eV nearer the valence band, in two crystals, than an empirical model of spectra puts them; formation energies were 0.5 eV off for Schottky and Frenkel pairs, nearly all in halides, and a like calculation of neutral oxygen vacancies was 0.8 eV off; those tests had no larger supercell. All those tests but the oxygen vacancies' had VASP's energies for the supercells, and not our DFT code's. The cells weren't relaxed again in our DFT code, which would usually change the energies only slightly. A capture's relaxation and emission peak are more sensitive to that."}, "notes": ["Where Eu has a partly filled d or f shell, its levels are less sure, since r²SCAN misplaces such a shell. Spin–orbit coupling is left out, though it is strong in the f shell of Eu.", "The remaining notes are on the crystal's structure and ground state.", "The gap in r²SCAN is typically 20 to 30% too narrow, by our tests."], "caution": "Some of these results are doubtful; see the notes after them.", "values": {"host_band_gap_eV": 5.09, "stable_charges": [2, 1, 0, -1], "transition_levels": [{"charges": "+2/+1", "above_valence_band_eV": 0.43, "below_conduction_band_eV": 4.66}, {"charges": "+1/0", "above_valence_band_eV": 1.47, "below_conduction_band_eV": 3.62}, {"charges": "0/-1", "above_valence_band_eV": 2.79, "below_conduction_band_eV": 2.29}], "formation_energy_with_fermi_level_at_valence_band_top_eV": {"+3": 0.79, "+2": 0.77, "+1": 1.2, "0": 2.67, "-1": 5.47, "-2": 11.16, "-3": 16.57}, "formation_energy_with_fermi_level_in_mid_gap_eV": 2.67, "growth_for_these_energies": {"favours_the_defect": "most", "chemical_potentials_from_elements_at_0_K_eV": {"Eu": -1.39, "Al": -2.23}, "in_equilibrium_with": ["the phases into which the crystal would decompose, in its place", "N₂ gas at 1000 K and 1 bar", "solid AlN from the Materials Project", "solid Eu₄B₂N₅ (structure by analogy)"]}, "unpaired_electrons": {"+2": 4, "+1": 5, "0": 6, "-1": 7}}, "structure": {"cell": {"a": 9.765, "b": 6.091, "c": 7.182, "beta": 132.7}, "sites": [["Al", "2a", 0, 0, 0], ["Al", "2a", 0.0951, 0, 0.6771], ["Al", "2a", 0.5158, 0, 0.004], ["Al", "4b", 0.2637, 0.2519, 0.5113], ["Al", "4b", 0.3422, 0.2446, 0.1726], ["B", "2a", 0.5887, 0, 0.6741], ["N", "2a", 0.3235, 0, 0.0039], ["N", "2a", 0.4203, 0, 0.6709], ["N", "2a", 0.7938, 0, 0.9766], ["N", "2a", 0.9055, 0, 0.6749], ["N", "4b", 0.0727, 0.2707, 0.5221], ["N", "4b", 0.1504, 0.2458, 0.1743]], "relaxed_in": "r²SCAN", "starting_structure": "an ordered model of a disordered alloy, made by putting other elements into a structure from the Materials Project or the Crystallography Open Database and relaxing it with the learned potential PET-OMat"}, "ground_state": {"method": "r²SCAN", "program": "our DFT code", "energy_above_hull_meV_per_atom": 136, "magnetic_order": "none"}, "notes_on_the_results": {"notes": ["Charges from +4 to −4 were calculated, in a supercell of 96 atoms whose images lie 9.8 Å apart. There, at one mean-value k-point, away from Γ, VASP relaxed 121 defect structures with PBEsol, and then, with r²SCAN, the best at each charge that the defect held. A relaxation stops, often at its first step in the second functional, once it is predicted to gain under 4 meV more in the first or 8 meV in the second, and that gain is counted. One that runs out of steps may have up to 50 meV left. The size correction (after Kumagai and Oba) uses a static permittivity of 8.9 to 9.6 by axis. Each of three sites of Al had its own search through the charges. The numbers here are for the site Al5, on which the defect costs least in r²SCAN, to within 0.1 eV, in mid-gap. Of the five sites that Al has, only three were calculated.", "Aligned by the mean electrostatic potential, HSE06's valence-band top lies 0.67 eV below r²SCAN's, and its conduction-band bottom 0.06 eV above r²SCAN's, whose gap is 4.35 eV with the supercell's settings. Unless it is said below, a deep level stays put while those edges move, so its depth changes by that edge's shift.", "The formation energies and levels are from single points in our DFT code with r²SCAN, at the same k-point, on the structures that VASP relaxed: the perfect cell's and the defect's at charges of +3, +2, +1, 0, −1, −2, −3 and −4. The elements' energies are our DFT code's too, as the chemical potentials are. The structures, the spins, the orbitals that decide which states count, the changes in the larger supercell and the relaxation that follows a capture are VASP's. So are r²SCAN's own gap and band edges above. Any other structure's energy is VASP's, plus the two codes' difference at the nearest of those charges.", "With r²SCAN, VASP also relaxed the states that are stable or nearly so in a larger supercell, of 240 atoms whose images lie 14.4 Å apart, and corrected them likewise. That changed their energies by −0.06 eV at +3, −0.02 eV at +2, −0.04 eV at +1, −0.05 eV at 0, −0.58 eV at −1, −0.13 eV at −2 and +0.21 eV at −3. The results include those changes, while the structures, the relaxation that follows a capture and any other state's energy are the first cell's. Counting from the valence-band top, the first cell alone gave (+2/+1) at 0.44 eV; (+1/0) at 1.48 eV; (0/−1) at 3.32 eV. A still larger cell might move (0/−1) by up to as much again, either way.", "At a charge of 0, with six unpaired electrons and 97% of the atoms' spin on one Eu, it has 4 N at 2.16 to 2.25 Å, where Al had 4 N at 1.85 to 1.93 Å. At a charge of −1, with seven unpaired electrons and 98% of the atoms' spin on one Eu, it has 4 N at 2.24 to 2.31 Å, where Al had 4 N at 1.85 to 1.93 Å. At a charge of +1, with five unpaired electrons and 87% of the atoms' spin on one Eu, it has 5 N at 2.19 to 2.66 Å, where Al had 4 N at 1.85 to 1.93 Å, and lies 0.3 Å off the site, and one N atom has moved 0.9 Å towards the defect's site. At a charge of +2, with four unpaired electrons and 78% of the atoms' spin on one Eu, it has 6 N at 2.18 to 2.66 Å, where Al had 4 N at 1.85 to 1.93 Å, and lies 0.3 Å off the site, and one N atom has moved 0.9 Å towards the defect's site.", "These energies put the crystal 136 meV per atom above its competing phases of other formulas, so it is taken as level with them, which narrows the chemical potentials' range or fixes them.", "No figures are given for its capture of a hole at a charge of −1, since the larger supercell changed the energies of the two charges very unequally, but the atoms' relaxation between them was calculated only in the smaller one.", "The levels on the other sites are only for information, and are from r²SCAN's energies in the first supercell, counted from HSE06's valence-band top. On Al4 it costs 0.03 eV less in mid-gap, and has (+2/+1) at 0.20 eV; (+1/0) at 0.90 eV; (0/−1) at 3.45 eV. On Al3 it costs 0.30 eV more in mid-gap, and has (+2/+1) at 0.32 eV; (+1/0) at 0.96 eV; (0/−1) at 3.64 eV.", "These numbers aren't settled, and are only for information. With the Fermi level at the valence-band top, the formation energy came out at 6.49 eV at a charge of +4.", "N₂ is taken as no richer than at 1000 K and 1 bar, and all else is at 0 K. No growth is in equilibrium with so unstable a crystal. Its own atoms' chemical potentials are on average 0.14 eV higher than those that are used, and one element's may be several times that, which would shift the formation energies, but not the levels.", "At a charge of +3, where it isn't stable, the last carriers may be the band's own, which only so small a cell holds near the defect. The size correction reaches 1.6 eV in the first supercell, so the energy at a charge of +3 is less sure. The level (+2/+1) lies inside r²SCAN's own valence band, and would leave the gap if it moved with that edge to HSE06's. Each charge's spin was set by Hund's rule. An electron that might trap itself beside it wasn't sought. At a charge of −1 the larger supercell changed the energy by far more than is usual, so the two cells may have relaxed to different structures, and the energies and levels there are less sure. Only the nearest neighbours are listed, so longer bonds may be left out. An element's sites are numbered in the order in which the structure lists them. HSE06 often makes so wide a gap too narrow, by a few tenths of an eV or, in the widest, by over 2 eV, so levels may lie further from one edge or both than is given, and one just inside the true gap may be missed. The edges' error also passes into the formation energies of charged states, and of those with a shallow or localised carrier.", "At one or more charges, the potentials at the distant atoms, on which the correction for the supercell's size is aligned, disagree among themselves. So that correction is unusually uncertain there, and the values that it's likeliest to spoil aren't given."]}, "run_times": {"this_property": ["Our DFT code, r²SCAN single point, 11 runs: from 10 s (16 atoms, 4×4×4 k-mesh) to 1.8 min (96 atoms, 1 k-point, spin-polarised, charged cell) on 4 vCPUs, summing to 10 min.", "Our DFT code, HSE06 single point (16 atoms, 32 k-points): 18 s on 16 vCPUs (AMD EPYC).", "Our DFT code, r²SCAN single point with band energies (16 atoms, 108 k-points, bands at 4 k-points): 11 s on 4 vCPUs (AMD EPYC).", "Our DFT code, r²SCAN DFPT Γ-point phonons, permittivity and Born charges with their ground state (16 atoms, 4×4×4 k-mesh, further k-points of its own for the field's response): 24 s on 16 vCPUs (AMD EPYC).", "pydefect, finite-size charge corrections, 144 runs: 1 to 4 s each on 4 vCPUs, summing to 5.8 min.", "Its runs, timed or not, include those on the perfect crystal, and any on an element, but not those behind its hull of competing phases."]}}